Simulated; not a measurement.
{"formula": "Mg30MnSnO32", "space_group": "P4/mmm", "property": "band gap", "method": {"name": "HSE06, without phonons or spin–orbit coupling, but for the values that name the coupling", "program": "dft", "known_error": "In our tests on eight chalcogenides of divalent manganese, HSE06 missed the measured gap by 0.3 eV on average, and was about 1 eV too narrow in the one oxide."}, "notes": ["Excitations within a partly filled d shell can absorb light far below this gap.", "That is with the moments along c, and is only an estimate, since a magnet's band edges may be other states in the two methods.", "The remaining notes are on the crystal's structure and ground state.", "r²SCAN+U can choose the wrong magnetic order, or give one to a crystal that really has none."], "values": {"band_gap_eV": 2.68, "gap_type": null, "least_direct_gap_eV": null, "band_gap_with_spin_orbit_eV": 2.68, "sizes_of_the_largest_moments_within_atomic_spheres_μB": {"Mn": 4.02}}, "structure": {"cell": {"a": 8.517, "c": 8.512}, "sites": [["Mg", "1a", 0, 0, 0], ["Mg", "1b", 0, 0, 0.5], ["Mg", "2e", 0, 0.5, 0.5], ["Mg", "2f", 0, 0.5, 0], ["Mg", "4j", 0.2486, 0.2486, 0], ["Mg", "4k", 0.2456, 0.2456, 0.5], ["Mg", "8s", 0.2493, 0, 0.2495], ["Mg", "8t", 0.2441, 0.5, 0.2465], ["Mn", "1c", 0.5, 0.5, 0], ["Sn", "1d", 0.5, 0.5, 0.5], ["O", "2g", 0, 0, 0.2493], ["O", "2h", 0.5, 0.5, 0.235], ["O", "4i", 0, 0.5, 0.2477], ["O", "4l", 0.248, 0, 0], ["O", "4m", 0.2464, 0, 0.5], ["O", "4n", 0.2397, 0.5, 0], ["O", "4o", 0.2291, 0.5, 0.5], ["O", "8r", 0.2504, 0.2504, 0.2501]], "relaxed_in": "r²SCAN+U (U = 1.7 eV on Mn)", "starting_structure": "a calculated one from the Materials Project"}, "ground_state": {"method": "r²SCAN+U", "program": "dft", "energy_above_hull_meV_per_atom": 69, "band_gap_eV": 2.13, "band_gap_with_spin_orbit_eV": 2.13, "magnetic_order": "antiferromagnetic"}, "notes_on_the_results": {"notes": ["Whether the gap is direct is left open, since the calculated cell, of 128 atoms, is nearly 64 copies of a smaller one, whose bands it folds together.", "Spin–orbit coupling doesn't change the gap in r²SCAN+U on this structure, and so is taken not to change HSE06's.", "The remaining notes are on the crystal's structure and ground state.", "The spins lie 8.5 Å or more apart and hardly couple, so they would be paramagnetic at all but the lowest temperatures."]}, "run_times": {"this_property": ["HSE06 single point with band energies (128 atoms, 4 k-points, bands at 3 k-points, spin-polarised): 3.3 min on 32 vCPUs (Intel Xeon)."]}}